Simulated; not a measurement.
{"material": "amorphous SiO₂/largely crystalline HfO₂ with an oxide layer of 75% Li and 25% Ta", "family": "dipole layers between amorphous silica and largely crystalline hafnia", "design": {"dopant": "Ta", "codopant": "Li", "share": 75}, "added_cations_1e14_per_cm2": {"Li": 5.44, "Ta": 1.81}, "method": "Learned potentials made this structure. NEP89 quenched the two films, and PET-MAD relaxed them, and then, with every mass set to 25 u, melted the middle of the stack at 5000 K, held it at 3200 K for 4.5 ps, cooled it to 1400 K in 9 ps and then to 100 K, and relaxed it. r²SCAN at 500 eV (PAW, Γ point, dipole correction) then relaxed it for up to 12 steps, towards 0.12 eV/Å. Atoms tagged 0 stayed where the potentials put them, and those tagged 2 moved as one body. The undoped stacks' and crystalline oxides' values were calculated beforehand in the DFT code, with the same PAW files. A threshold shift is the vacuum step of a blank, which is the same stack with a layer of HfO₂, less this stack's.", "check_against_measurements": "This method missed its check: for six elements, differences between mean shifts were 0.32 V off, where 0.25 was allowed and predicting no change gives 0.44. That supports a large change's direction, and not its size. The other quantities are unchecked. No measured shift was compared for Li.", "limits": "There is no silicon channel, gate metal or fixed charge, and the layer was put at the interface by hand. The potentials have no explicit long-range electrostatics. PET-MAD's energies favour large dipoles more than r²SCAN's do, so it probably exaggerates differences between layers. The slab's free faces can set its gap. The melt's height is fixed by an assumed volume for each oxide, which the added thickness mostly repeats.", "note": "This is one small glass. Its step scatters from glass to glass by 0.6 to 1.2 V, depending on the layer, so only the mean of many is a prediction. A state's shares are as the DFT code divides it among the atoms, and another division would give other shares.", "zero_of_the_shifts": "The blank only adds HfO₂ to HfO₂, which should shift nothing, yet its vacuum step lies 0.26 ± 0.05 V from that of the stack with no layer, for an unknown cause. So the zero of these shifts is unsure by about that much, and those from the blank were mostly more negative than the measured ones.", "threshold_shift_of_all_cells_V": {"mean": -0.899, "standard_error": 0.077, "cells": 127, "mean_from_the_stack_with_no_layer": -0.644}, "r2SCAN": {"vacuum_step_hafnia_less_silica_eV": -1.068, "slab_gap_eV": 3.745, "highest_filled_state_shares": {"O": 0.93, "Si": 0.04, "Hf": 0.01, "Li": 0.03, "Ta": 0.0}, "lowest_empty_state_shares": {"O": 0.38, "Si": 0.0, "Hf": 0.14, "Li": 0.01, "Ta": 0.46}, "threshold_shift_V": -0.077, "largest_force_left_eV_per_angstrom": 0.113, "dopants": {"Li": {"effective_coordination_number": 2.82, "oxygen_bond_angstrom": 1.933, "share_of_its_oxygens_on_Si": 0.53, "share_of_its_oxygens_on_Hf": 0.59}, "Ta": {"effective_coordination_number": 5.34, "oxygen_bond_angstrom": 1.968, "share_of_its_oxygens_on_Si": 0.2, "share_of_its_oxygens_on_Hf": 0.8}}, "Si_O_Si_bridges": 43, "oxygens_on_one_Si": 10, "O_O_bonds": 0}, "structure_from_the_learned_potentials": {"cell_angstrom": [10.5, 10.5, 28.0], "elements": "O O O O O O O O O Si O O Si Si O Si Si Si O O O O O O O Si O O O O O Si O O O O O O O O O O Si Si Si O Si O O O Si O O O Si Si O O Si Si Si O Si O Si Si O O Si O Si Si O Hf O O Hf Hf Hf O O Hf Hf O O O O Hf O O O O Hf Hf Hf Hf Hf O O O O Hf Hf O O O Hf O Hf O O O Hf Hf O O Hf O O Hf O Hf O O O Hf Hf O O O O O O Hf O O O O O O O O O O O Li O O Li Ta Li O O O O Ta O Li Li Li", "tags": "0110111011010100010100100010011100100001110011011111110100010000010011112111221212211112112211111122211222221222112122222212122111112212221211111111111111111111", "positions_angstrom": [[2.528, 2.356, 7.872], [6.618, 7.719, 14.998], [9.61, 0.441, 10.618], [9.384, 2.866, 5.599], [2.077, 7.764, 11.199], [9.176, 4.16, 12.242], [0.894, 1.211, 12.524], [5.701, 1.542, 8.257], [5.268, 1.276, 13.482], [2.338, 8.444, 9.755], [9.777, 0.232, 5.869], [0.054, 9.266, 12.195], [1.121, 2.605, 8.646], [10.09, 0.312, 12.209], [4.651, 5.591, 5.329], [5.046, 5.304, 8.484], [5.757, 1.38, 6.644], [9.957, 9.52, 9.851], [10.267, 6.33, 7.685], [8.948, 0.904, 13.148], [6.161, 8.542, 7.987], [0.676, 4.146, 8.489], [9.173, 8.905, 15.158], [8.3, 8.687, 6.317], [2.06, 7.514, 8.47], [2.782, 2.344, 6.253], [7.028, 10.328, 14.98], [6.246, 7.569, 5.544], [6.214, 5.723, 7.452], [10.395, 6.56, 12.016], [1.087, 9.509, 9.694], [9.177, 5.567, 11.521], [2.756, 3.814, 5.565], [6.211, 10.37, 6.17], [4.506, 3.611, 12.816], [10.495, 1.789, 7.804], [9.468, 9.701, 8.323], [2.093, 6.323, 6.16], [4.251, 1.66, 6.031], [3.887, 8.965, 9.584], [1.269, 2.339, 10.223], [3.332, 1.561, 11.664], [6.706, 8.83, 6.49], [8.045, 3.649, 6.186], [7.668, 8.776, 14.5], [7.8, 2.52, 9.6], [3.29, 5.213, 6.148], [7.762, 8.83, 12.835], [3.266, 5.562, 14.08], [4.864, 6.61, 9.411], [3.194, 4.006, 13.715], [5.514, 4.002, 9.308], [5.765, 2.041, 10.979], [7.796, 6.45, 11.689], [1.117, 7.121, 7.199], [1.868, 2.212, 11.729], [1.428, 1.684, 5.604], [7.371, 4.934, 5.357], [9.78, 4.975, 8.451], [0.849, 7.833, 12.288], [6.162, 5.963, 5.846], [6.855, 2.518, 6.209], [9.676, 9.382, 6.753], [8.59, 4.231, 7.626], [10.389, 1.69, 6.173], [5.328, 8.175, 9.369], [3.717, 4.89, 7.678], [0.492, 8.458, 6.507], [4.753, 2.127, 12.208], [9.297, 5.354, 9.907], [6.229, 2.54, 9.478], [7.68, 8.042, 11.427], [3.538, 8.863, 22.671], [7.249, 3.872, 17.16], [4.914, 1.991, 16.555], [1.425, 7.867, 13.756], [1.789, 2.462, 22.24], [1.79, 7.711, 22.238], [1.712, 6.483, 15.086], [7.041, 6.422, 22.607], [1.507, 2.801, 17.382], [3.538, 5.047, 21.14], [5.289, 7.71, 22.239], [0.492, 7.134, 16.611], [3.052, 3.167, 15.11], [8.934, 8.4, 10.406], [6.823, 2.404, 18.458], [0.043, 10.297, 21.14], [1.771, 0.057, 16.779], [3.648, 2.433, 18.69], [0.037, 3.613, 22.664], [5.288, 9.177, 20.851], [1.863, 1.193, 18.53], [3.512, 3.711, 17.143], [5.327, 6.295, 18.537], [10.408, 9.081, 16.878], [0.061, 4.153, 16.618], [7.116, 5.109, 19.03], [0.04, 6.423, 22.607], [3.541, 1.173, 22.613], [1.79, 3.926, 20.849], [8.731, 1.357, 15.105], [5.265, 1.087, 18.509], [8.792, 9.181, 20.847], [1.792, 1.2, 20.659], [8.793, 6.452, 20.653], [8.789, 2.46, 22.233], [0.04, 8.864, 22.664], [8.664, 1.258, 18.576], [7.036, 3.611, 22.66], [5.286, 1.198, 20.653], [7.04, 1.171, 22.604], [8.661, 6.531, 18.454], [1.845, 6.566, 18.433], [5.289, 6.449, 20.655], [9.169, 3.006, 17.758], [5.288, 2.461, 22.234], [8.789, 3.93, 20.846], [8.795, 1.201, 20.651], [0.039, 5.046, 21.138], [1.792, 6.448, 20.655], [7.04, 10.295, 21.138], [3.964, 7.721, 18.294], [3.539, 3.614, 22.666], [3.726, 10.169, 15.165], [7.038, 5.046, 21.138], [3.539, 10.296, 21.144], [0.1, 5.521, 18.875], [0.04, 0.389, 19.007], [6.312, 8.449, 10.629], [3.466, 5.213, 18.977], [1.689, 8.571, 18.1], [1.792, 9.175, 20.847], [8.791, 7.713, 22.235], [7.047, 10.482, 19.025], [3.539, 6.422, 22.61], [0.04, 1.172, 22.61], [5.287, 3.928, 20.844], [6.859, 7.417, 18.073], [7.04, 8.862, 22.664], [5.323, 4.799, 17.045], [3.482, 10.426, 18.946], [10.306, 2.548, 15.266], [0.391, 5.026, 14.856], [5.221, 10.005, 17.117], [4.936, 7.026, 14.813], [8.703, 5.286, 16.83], [7.36, 2.665, 15.537], [10.461, 3.809, 13.549], [3.327, 9.168, 17.06], [1.629, 1.764, 15.498], [3.237, 7.737, 15.877], [1.929, 3.554, 12.678], [9.081, 0.355, 16.825], [2.093, 5.212, 16.864], [5.255, 0.628, 15.262], [9.279, 8.4, 18.256], [6.977, 9.141, 17.594], [8.258, 2.772, 11.422], [8.922, 1.315, 8.981]]}, "structure_after_r2SCAN": {"cell_angstrom": [10.5, 10.5, 28.0], "elements": "O O O O O O O O O Si O O Si Si O Si Si Si O O O O O O O Si O O O O O Si O O O O O O O O O O Si Si Si O Si O O O Si O O O Si Si O O Si Si Si O Si O Si Si O O Si O Si Si O Hf O O Hf Hf Hf O O Hf Hf O O O O Hf O O O O Hf Hf Hf Hf Hf O O O O Hf Hf O O O Hf O Hf O O O Hf Hf O O Hf O O Hf O Hf O O O Hf Hf O O O O O O Hf O O O O O O O O O O O Li O O Li Ta Li O O O O Ta O Li Li Li", "tags": "0110111011010100010100100010011100100001110011011111110100010000010011112111221212211112112211111122211222221222112122222212122111112212221211111111111111111111", "positions_angstrom": [[2.528, 2.356, 7.872], [6.485, 7.488, 14.827], [9.59, 0.334, 10.628], [9.384, 2.866, 5.599], [2.071, 7.669, 11.192], [9.163, 4.03, 12.197], [0.902, 1.07, 12.48], [5.701, 1.542, 8.257], [5.251, 0.907, 13.36], [2.343, 8.405, 9.778], [9.777, 0.232, 5.869], [0.065, 9.133, 12.216], [1.121, 2.605, 8.646], [10.093, 0.171, 12.195], [4.651, 5.591, 5.329], [5.046, 5.304, 8.484], [5.757, 1.38, 6.644], [9.959, 9.438, 9.836], [10.267, 6.33, 7.685], [8.941, 0.73, 13.127], [6.161, 8.542, 7.987], [0.676, 4.146, 8.489], [9.122, 8.454, 15.139], [8.3, 8.687, 6.317], [2.06, 7.514, 8.47], [2.782, 2.344, 6.253], [7.061, 10.043, 14.934], [6.246, 7.569, 5.544], [6.214, 5.723, 7.452], [10.384, 6.437, 12.018], [1.091, 9.47, 9.719], [9.164, 5.455, 11.516], [2.756, 3.814, 5.565], [6.211, 10.37, 6.17], [4.552, 3.326, 12.831], [10.495, 1.789, 7.804], [9.468, 9.701, 8.323], [2.093, 6.323, 6.16], [4.251, 1.66, 6.031], [3.886, 8.948, 9.61], [1.244, 2.253, 10.2], [3.34, 1.358, 11.556], [6.706, 8.83, 6.49], [8.045, 3.649, 6.186], [7.64, 8.481, 14.439], [7.816, 2.507, 9.58], [3.29, 5.213, 6.148], [7.807, 8.675, 12.795], [3.279, 5.296, 14.026], [4.848, 6.607, 9.403], [3.219, 3.74, 13.676], [5.521, 3.994, 9.311], [5.796, 1.93, 10.938], [7.778, 6.331, 11.645], [1.117, 7.121, 7.199], [1.892, 2.042, 11.668], [1.428, 1.684, 5.604], [7.371, 4.934, 5.357], [9.78, 4.975, 8.451], [0.85, 7.697, 12.295], [6.162, 5.963, 5.846], [6.855, 2.518, 6.209], [9.676, 9.382, 6.753], [8.59, 4.231, 7.626], [10.389, 1.69, 6.173], [5.329, 8.164, 9.367], [3.717, 4.89, 7.678], [0.492, 8.458, 6.507], [4.768, 1.869, 12.156], [9.3, 5.315, 9.904], [6.243, 2.528, 9.469], [7.699, 7.922, 11.379], [3.54, 8.442, 22.549], [7.231, 3.509, 17.066], [4.889, 1.599, 16.429], [1.418, 7.657, 13.766], [1.791, 2.041, 22.119], [1.792, 7.29, 22.116], [1.667, 6.16, 15.0], [7.043, 6.001, 22.485], [1.5, 2.436, 17.316], [3.54, 4.626, 21.018], [5.291, 7.289, 22.117], [0.474, 6.756, 16.556], [3.029, 2.86, 15.032], [8.96, 8.287, 10.362], [6.817, 1.999, 18.326], [0.044, 9.876, 21.018], [1.773, -0.309, 16.667], [3.655, 2.021, 18.586], [0.039, 3.191, 22.542], [5.29, 8.756, 20.729], [1.86, 0.801, 18.417], [3.499, 3.343, 17.076], [5.322, 5.911, 18.421], [10.387, 8.721, 16.823], [0.062, 3.822, 16.553], [7.113, 4.714, 18.917], [0.042, 6.002, 22.485], [3.542, 0.751, 22.491], [1.792, 3.505, 20.727], [8.707, 1.106, 15.072], [5.267, 0.686, 18.389], [8.793, 8.76, 20.725], [1.793, 0.779, 20.537], [8.794, 6.031, 20.531], [8.791, 2.039, 22.112], [0.042, 8.443, 22.543], [8.655, 0.863, 18.468], [7.038, 3.19, 22.538], [5.288, 0.777, 20.531], [7.042, 0.75, 22.482], [8.663, 6.146, 18.348], [1.856, 6.196, 18.328], [5.291, 6.028, 20.533], [9.147, 2.611, 17.634], [5.289, 2.04, 22.112], [8.79, 3.508, 20.724], [8.797, 0.78, 20.529], [0.04, 4.625, 21.017], [1.794, 6.027, 20.533], [7.041, 9.874, 21.016], [3.94, 7.318, 18.205], [3.541, 3.192, 22.544], [3.703, 9.778, 15.057], [7.04, 4.625, 21.016], [3.541, 9.874, 21.022], [0.104, 5.103, 18.751], [0.041, -0.035, 18.881], [6.34, 8.394, 10.607], [3.466, 4.794, 18.861], [1.679, 8.207, 18.009], [1.794, 8.754, 20.725], [8.792, 7.292, 22.113], [7.051, 10.078, 18.897], [3.541, 6.0, 22.488], [0.041, 0.75, 22.488], [5.289, 3.506, 20.722], [6.855, 7.019, 17.961], [7.042, 8.441, 22.542], [5.31, 4.417, 16.943], [3.484, 10.019, 18.827], [10.322, 2.23, 15.193], [0.374, 4.697, 14.78], [5.224, 9.611, 16.994], [4.84, 6.7, 14.603], [8.695, 4.908, 16.727], [7.316, 2.397, 15.399], [10.425, 3.517, 13.476], [3.316, 8.796, 16.954], [1.616, 1.439, 15.408], [3.212, 7.35, 15.813], [1.978, 3.377, 12.599], [9.107, -0.005, 16.715], [2.091, 4.857, 16.762], [5.23, 0.24, 15.148], [9.26, 8.02, 18.184], [6.971, 8.747, 17.467], [8.187, 2.672, 11.428], [8.948, 1.272, 9.02]]}, "run_times": ["melt and quench of 2 cells with the learned potential PET-MAD, 64 runs (160 atoms): 2,686 to 5,239 s each on 4 vCPUs (AMD EPYC, Intel Xeon).", "r²SCAN relaxation, 127 runs (160 atoms): 99 to 911 s each on 16 vCPUs (AMD EPYC, Intel Xeon).", "HSE06 single point, 3 runs (160 atoms): 622 to 738 s each on 16 vCPUs (Intel Xeon)."]}